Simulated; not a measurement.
{"formula": "NaCrSi2O6", "space_group": "C2/c", "property": "the elastic constants, and the bulk, shear and Young's moduli", "method": {"name": "small strains, starting from the crystal as relaxed in revTPSS", "program": "VASP 6.6.1", "run_in": "revTPSS", "as_run": ["VASP strained the relaxed crystal, in revTPSS."], "in_general": "The cell is strained slightly along each independent direction, its atoms are relaxed, and the elastic constants are read from the stresses, in the ground state's own method and magnetic order. The moduli are Hill's means for a dense polycrystal at 0 K. They say how a perfect crystal gives at first, and nothing of when it yields or breaks. Our DFT code, VASP or ABINIT gives the forces and stresses, and our own scripts fit the constants to them. Outside our DFT code they also relax the atoms, and they correct VASP's stress for its cutoff."}, "notes": ["VASP strained the relaxed crystal, in revTPSS."], "values": {"bulk_modulus_in_GPa": 120, "shear_modulus_in_GPa": 73, "Young's_modulus_in_GPa": 181}, "structure": {"cell": {"a": 9.648, "b": 8.736, "c": 5.288, "beta": 107.45}, "sites": [["Na", "4e", 0, 0.199, 0.25], ["Cr", "4e", 0, 0.5914, 0.25], ["Si", "8f", 0.208, 0.0924, 0.769], ["O", "8f", 0.1132, 0.4196, 0.1369], ["O", "8f", 0.1398, 0.2604, 0.6962], ["O", "8f", 0.1466, 0.0107, 0.9947]], "relaxed_in": "revTPSS", "starting_structure": "a measured one from the Crystallography Open Database"}, "notes_on_the_results": {"notes": ["Elastic constants in GPa (atoms relaxed under strains of about 1%, x along a and y in the plane of a and b): C₁₁ = 213, C₁₂ = 87.5, C₁₃ = 55.8, C₂₂ = 204, C₂₃ = 59.8, C₃₃ = 271, C₄₄ = 65.6, C₅₅ = 52.9, C₆₆ = 96.3, C₁₅ = 13.1, C₂₅ = 9.2, C₃₅ = 13.8, C₄₆ = −2.4.", "A polycrystal, by Hill's mean: bulk modulus 120 GPa, shear modulus 72.6 GPa, Young's modulus 181 GPa, Poisson's ratio 0.25."]}, "run_times": {"this_calculation": ["The learned potential PET-OMat, finite-difference Hessian to precondition DFT's relaxation, 9 runs (20 atoms): 10 to 15 s each on 4 vCPUs (AMD EPYC), summing to 2.1 min.", "VASP, revTPSS relaxation in a fixed cell for the elastic constants, 5 runs (20 atoms, 90 k-points, spin-polarised): from 14 min to 22 min (both of those: 3 steps) on 16 vCPUs (AMD EPYC), summing to 84 min.", "VASP, revTPSS relaxation in a fixed cell for the elastic constants, 4 runs (20 atoms, 90 k-points, spin-polarised): from 14 min (3 steps) to 46 min (9 steps) on 32 vCPUs, summing to 94 min.", "Together these used 73 vCPU-hours."]}}